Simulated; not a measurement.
{"formula": "Fe6Al5", "space_group": "C2/m", "property": "relaxed structure and formation energy", "method": {"name": "r²SCAN", "program": "dft", "known_error": "On magnetic metals in our tests, it missed measured formation enthalpies by 0.08 eV per atom and volumes by 2% on average. Its competing phases and elements may have used one too. Put on one zero, their energies agreed within 0.13 meV per atom in nine of ten, but about one magnetic run in fifty ended in another state."}, "notes": ["A learned potential took the relaxation's first steps, and DFT finished it. No distortion of lower symmetry was looked for, except any that an order of spins or orbitals brings, so the crystal may be unstable against one.", "The hull is built from a list of measured and predicted phases of these elements, in the same method. Most of those were relaxed by a learned potential and then loosely by DFT, which in a few left the potential's cell as it was.", "In our tests the cohesive energies of 22 transition metals missed by 0.4 eV per atom on average, and a compound carries its elements' errors in proportion.", "The states at the Fermi level are averaged over about 0.1 eV.", "A label such as Fe1 counts that element's sites, in the structure's order.", "The formation energy is relative to ferromagnetic bcc Fe and fcc Al.", "Our list of phases has no other structure of this formula, so none was compared.", "r²SCAN puts the magnetic metals Cr, Fe and Co too low in energy beside many of their compounds, so one that has been made can seem unstable, most of all where that element is among its competing phases. In our tests, the formation energies of CoSb, Co₂P, Zr₂Co, HfCo₂, FeGe, FeSi and Cr₃Si lay about 0.1 to 0.2 eV per atom above measured ones, but those of Pt's alloys with Cr or Fe (CrPt₃, FePt, FePt₃ and Fe₃Pt) lay about as far below.", "r²SCAN can give a metal moments that are too large, or that the real one lacks, and can choose the wrong order."], "structure": {"cell": {"a": 10.096, "b": 7.855, "c": 7.561, "beta": 106.97}, "sites": [["Fe", "4e", 0.25, 0.25, 0], ["Fe", "4g", 0, 0.199, 0], ["Fe", "4i", 0.11, 0, 0.8108], ["Fe", "4i", 0.3658, 0, 0.4963], ["Fe", "8j", 0.227, 0.2742, 0.3321], ["Al", "4i", 0.1172, 0, 0.4676], ["Al", "4i", 0.1998, 0, 0.1615], ["Al", "4i", 0.3735, 0, 0.9009], ["Al", "8j", 0.0379, 0.3051, 0.7053]], "relaxed_in": "r²SCAN", "before_relaxation": {"source": "a guess, made by putting other elements into another crystal's structure, and relaxing or resizing it with learned potentials", "space_group": "C2/m", "cell": {"a": 10.043, "b": 7.887, "c": 7.564, "beta": 107.19}, "sites": [["Fe", "4e", 0.25, 0.25, 0], ["Fe", "4g", 0, 0.1996, 0], ["Fe", "4i", 0.1091, 0, 0.8098], ["Fe", "4i", 0.3667, 0, 0.4985], ["Fe", "8j", 0.225, 0.2734, 0.3319], ["Al", "4i", 0.1184, 0, 0.4691], ["Al", "4i", 0.1976, 0, 0.161], ["Al", "4i", 0.3733, 0, 0.898], ["Al", "8j", 0.0399, 0.3032, 0.7036]]}}, "values": {"formation_energy_eV_per_atom": -0.202, "energy_above_hull_meV_per_atom": 37, "cohesive_energy_eV_per_atom": 4.38, "band_gap_eV": 0.0, "states_at_fermi_level_per_eV_per_atom": 0.39, "unenhanced_sommerfeld_coefficient_mJ_per_K2_per_mol_of_atoms": 0.91, "density_g_per_cm3": 5.44, "volume_Å3_per_atom": 13.03, "magnetic_order": "ferromagnetic", "kind_of_order_is_decided_in_this_method": true, "net_moment_μB_per_formula_unit": 14.13, "dimensions_of_bonding": 3, "is_polar": false, "nearest_neighbours_Å": {"Fe–Al": 2.44, "Fe–Fe": 2.47}, "neighbours": {"Fe1": "6 Al (2 at 2.44, 2 at 2.55 and 2 at 2.64 Å) and 6 Fe (2 at 2.56 and 4 at 2.59 Å) [icosahedron]", "Fe2": "6 Al (2 at 2.51, 2 at 2.56 and 2 at 2.69 Å) and 6 Fe (2 at 2.56, 2 at 2.58 and 2 at 2.92 Å)", "Fe3 and Fe5": "6 Al at 2.48 to 2.75 Å and 6 Fe at 2.47 to 2.92 Å", "Fe4": "7 Al (6 at 2.46 to 2.60 and 1 at 3.04 Å) and 5 Fe (2 at 2.53, 2 at 2.67 and 1 at 2.69 Å)", "Al1": "7 Fe at 2.46 to 2.75 Å and 4 Al (1 at 2.55, 1 at 2.68 and 2 at 2.95 Å)", "Al2": "8 Fe at 2.44 to 2.60 Å and 4 Al (1 at 2.68, 2 at 2.97 and 1 at 3.00 Å)", "Al3": "8 Fe (7 at 2.50 to 2.69 and 1 at 3.04 Å) and 4 Al (1 at 2.56, 2 at 2.95 and 1 at 3.00 Å)", "Al4": "7 Fe at 2.50 to 2.64 Å and 5 Al (2 at 2.95, 2 at 2.97 and 1 at 3.06 Å)"}, "lowest_mixture_of_other_formulas": [{"formula": "Fe3Al4", "space_group": "C2/m", "share_of_atoms": 0.509, "formation_energy_eV_per_atom": -0.251, "structure_is_by_analogy": true}, {"formula": "Fe2Al", "space_group": "P-3m1", "share_of_atoms": 0.491, "formation_energy_eV_per_atom": -0.227, "structure_is_from": "Alexandria"}], "energy_above_that_mixture_meV_per_atom": 37}, "notes_on_the_results": {"notes": ["The relaxed crystal is itself among the listed phases, one built by analogy with a form of Fe₆Ga₅."]}, "run_times": {"relaxation_and_ground_state": ["The learned potential PET-OMat, first guess at the structure, which DFT may not use (22 atoms): 10 s on 4 vCPUs (AMD EPYC).", "r²SCAN single point, 43 runs: from 9 s (22 atoms, 180 k-points, light settings) to 81 s (44 atoms, 192 k-points, spin-polarised) on 16 vCPUs (AMD EPYC), summing to 23 min.", "r²SCAN relaxation, 4 runs (spin-polarised): from 41 s (22 atoms, 144 k-points, 5 steps) to 4.5 min (44 atoms, 72 k-points, 11 steps) on 16 vCPUs (AMD EPYC), summing to 11 min.", "r²SCAN single point (44 atoms, 98 k-points, spin-polarised, light settings): 3.2 min on 16 vCPUs (AMD EPYC).", "r²SCAN single point with band energies (22 atoms, 384 k-points, bands at 236 k-points, spin-polarised): 2.4 min on 16 vCPUs (AMD EPYC).", "Together these used 11 vCPU-hours."]}}